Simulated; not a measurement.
{"formula": "Zr3SbN", "space_group": "Cmcm", "property": "relaxed structure and formation energy", "method": {"name": "r²SCAN", "program": "dft", "known_error": "On compounds other than oxides and halides in our tests, it missed measured formation enthalpies by 0.06 eV per atom and volumes by 1.6% on average. Its competing phases and elements may have used any of our builds. Put on one zero, their energies agreed within 0.13 meV per atom in nine of ten, but about one magnetic run in fifty ended in another state."}, "notes": ["A learned potential took the relaxation's first steps, and DFT finished it. No distortion of lower symmetry was looked for, except any that an order of spins or orbitals brings, so the crystal may be unstable against one.", "The values with spin–orbit coupling rest on a further run, with no atom moved. All the others leave it out.", "The hull is built from a list of measured and predicted phases of these elements, in the same method. Most of those were relaxed by a learned potential and then loosely by DFT, which in a few left the potential's cell as it was.", "In our tests the cohesive energies of 22 transition metals missed by 0.4 eV per atom on average, and a compound carries its elements' errors in proportion.", "The states at the Fermi level are averaged over about 0.1 eV.", "A label such as Zr1 counts that element's sites, in the structure's order.", "The formation energy is relative to ω-Zr (lower in r²SCAN than its usual form), rhombohedral Sb and N₂ molecules.", "Our list of phases has no other structure of this formula, so none was compared."], "structure": {"cell": {"a": 3.566, "b": 11.612, "c": 8.803}, "sites": [["Zr", "4c", 0, 0.0471, 0.25], ["Zr", "8f", 0, 0.3752, 0.0472], ["Sb", "4c", 0, 0.746, 0.25], ["N", "4a", 0, 0, 0]], "relaxed_in": "r²SCAN", "before_relaxation": {"source": "a calculated one from the Alexandria database", "space_group": "Cmcm", "cell": {"a": 3.568, "b": 11.685, "c": 8.863}, "sites": [["Zr", "4c", 0, 0.0461, 0.25], ["Zr", "8f", 0, 0.3758, 0.0466], ["Sb", "4c", 0, 0.7459, 0.25], ["N", "4a", 0, 0, 0]]}}, "values": {"formation_energy_eV_per_atom": -1.223, "energy_above_hull_meV_per_atom": 5, "cohesive_energy_eV_per_atom": 6.1, "band_gap_eV": 0.0, "states_at_fermi_level_per_eV_per_atom": 0.4, "unenhanced_sommerfeld_coefficient_mJ_per_K2_per_mol_of_atoms": 0.94, "density_g_per_cm3": 7.46, "volume_Å3_per_atom": 18.22, "magnetic_order": "none", "formation_energy_with_spin_orbit_eV_per_atom": -1.224, "band_gap_with_spin_orbit_eV": 0.0, "states_at_fermi_level_with_spin_orbit_per_eV_per_atom": 0.4, "dimensions_of_bonding": 3, "is_polar": false, "nearest_neighbours_Å": {"Zr–N": 2.27, "Zr–Sb": 2.92}, "neighbours": {"Zr1": "2 N at 2.27 Å (152° apart), 3 Sb (2 at 2.92 and 1 at 3.50 Å) and 10 Zr (4 at 3.22, 4 at 3.29 and 2 at 3.57 Å)", "Zr2": "2 N at 2.33 Å (100° apart), 3 Sb (2 at 2.93 and 1 at 2.97 Å) and 10 Zr at 3.02 to 3.57 Å", "Sb": "9 Zr (8 at 2.92 to 2.97 and 1 at 3.50 Å)", "N": "6 Zr (2 at 2.27 and 4 at 2.33 Å) [NZr₆ octahedron, angles 80 to 100°]"}, "shortest_distances_of_other_pairs_Å": {"Sb–Sb": 3.57}, "lowest_mixture_of_other_formulas": [{"formula": "Zr2Sb", "space_group": "I4/mmm", "share_of_atoms": 0.6, "formation_energy_eV_per_atom": -0.745, "structure_is_from": "the Materials Project"}, {"formula": "ZrN", "space_group": "P6_3/mmc", "share_of_atoms": 0.4, "formation_energy_eV_per_atom": -1.953, "structure_is_from": "our own calculations"}], "energy_above_that_mixture_meV_per_atom": 5}, "notes_on_the_results": {"notes": ["The ZrN in the mixture lies 16 meV per atom below a measured form, which is in space group Fm-3m (COD 1538058).", "The relaxed crystal is itself among the listed phases, one from Alexandria.", "No lower state came from starting with parallel spins."]}, "run_times": {"relaxation_and_ground_state": ["The learned potential PET-MAD, first guess at the structure, which DFT may not use (10 atoms): 27 s on 4 vCPUs (Intel Xeon).", "r²SCAN single point, 5 runs (10 atoms): from 6 s (81 k-points, spin-polarised) to 42 s (576 k-points) on 4 vCPUs, summing to 99 s.", "r²SCAN relaxation (10 atoms, 288 k-points, 6 steps): 23 s on 4 vCPUs (Intel Xeon 6975P-C).", "r²SCAN single point with band energies (10 atoms, 288 k-points, bands at 217 k-points): 27 s on 4 vCPUs (Intel Xeon 6975P-C).", "r²SCAN single point with density of states (10 atoms, 108 k-points, 864-point k-mesh for the density of states): 36 s on 4 vCPUs (AMD EPYC 7R43).", "r²SCAN+SOC single point with density of states (10 atoms, 108 k-points, 864-point k-mesh for the density of states): 50 s on 4 vCPUs (AMD EPYC 9R45).", "Together these used 17 vCPU-minutes."]}}